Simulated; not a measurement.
{"formula": "Y2HfAl9", "space_group": "P4/mmm", "property": "optical response and colour of a metal", "method": {"name": "r²SCAN", "program": "dft", "known_error": "In our tests on 21 metals, its reflectance near 633 nm missed the measured one by 4 percentage points in the median, but by 19 to 28 in copper, TiN and AuAl₂, and in an earlier test by 38 in VN."}, "notes": ["The spectrum is that of independent particles, without local fields or spin–orbit coupling. The free electrons' damping isn't calculated, but taken as 0.1 eV. The transitions between bands are smeared by 0.1 eV, and their lifetimes, which would smooth peaks and dips, are left out.", "A reflectance is a flat surface's at normal incidence, and the colour is that of its mirror reflection in daylight. They and ε are means over polarisations. The film is free-standing and has that mean ε, and the sunlight is AM1.5G. The sphere is far smaller than the wavelength, and a value for a range is a mean over photon energy.", "The lowest plasmon is taken as the first energy at which ε₁ rises through zero with an ε₂ under 2, or under 5 if that zero is sharp. The strongest peak of energy loss can lie far higher. Over 8 eV ε₁ often grazes zero, so the plasmon can be many eV wide, and another zero could have counted. Its energy hasn't been tested against measurement."], "values": {"unscreened_plasma_energy_of_free_electrons_eV": 5.37, "least_unscreened_plasma_energy_over_polarisations_eV": 5.25, "polarisation_of_plasmon_and_onset": "none, as they are those of the mean ε", "lowest_plasmon_eV": 15.47, "interband_onset_eV": null, "reflectance_percent": {"450 nm": 57, "550 nm": 57, "633 nm": 54, "650 nm": 53}, "permittivity_at_633_nm": {"ε1": 5.4, "ε2": 24}, "interband_ε2": {"0.5 eV": 53, "0.75 eV": 33, "1 eV": 24, "1.25 eV": 18, "1.5 eV": 17, "2 eV": 24, "3 eV": 22, "5 eV": 9.8}, "colour_CIELAB": {"L*": 80, "a*": -2, "b*": -1, "C*": 2}, "sunlight_absorbed_by_an_opaque_piece_percent": 39, "daylight_through_a_10_nm_film_percent": 17, "width_of_hyperbolic_range_eV": 0.0, "absorption_of_a_small_sphere_in_water_um2_per_um3": {"400 to 700 nm": 11, "700 to 1350 nm": 6.2}, "mean_interband_ε2_from_800_to_2500_nm": 27}, "structure": {"cell": {"a": 4.185, "c": 12.519}, "sites": [["Y", "2g", 0, 0, 0.3288], ["Hf", "1a", 0, 0, 0], ["Al", "1c", 0.5, 0.5, 0], ["Al", "2e", 0, 0.5, 0.5], ["Al", "2h", 0.5, 0.5, 0.3302], ["Al", "4i", 0, 0.5, 0.1587]], "relaxed_in": "r²SCAN", "starting_structure": "a calculated one, made by putting other elements into a structure from the Materials Project or the Crystallography Open Database and relaxing it with the learned potential PET-OMat"}, "ground_state": {"method": "r²SCAN", "program": "dft", "energy_above_hull_meV_per_atom": 28, "magnetic_order": "none"}, "notes_on_the_results": {"notes": ["The free electrons' plasma energy is 5.37 eV (5.4 across c and 5.3 along c). The mean ε₁ first rises through zero at 1.47 eV, but with an ε₂ of 18 that is too damped to count as a plasmon. The lowest zero that is sharp, or has little loss, is the plasmon at 15.47 eV.", "Up to 8 eV, the mean ε₂ of the transitions between bands has a local peak of 26 at 2.3 eV. It is already over 1 at 0.3 eV, the lowest energy that is looked at, so no onset is given. A clear window, in which it stays under 1 just above the plasmon, is looked for only where the plasmon lies under 5 eV.", "Between 0.5 and 5 eV, a small sphere of it in water absorbs with its most prominent peak at 1.44 eV, where its cross-section for each volume is 8.5 μm² per μm³ and ε is −0.62 + 17i for the polarisation that absorbs most. By 5 eV that cross-section has risen further, to 54. The sphere's plasmon needs ε₁ near −3.5 and a small ε₂.", "From 1.46 eV to 1.53 eV, ε₁ is negative for one polarisation and positive for another, and that is the widest of several such stretches. But to count as hyperbolic it has to be larger in size than ε₂ in both, and no such range is 0.05 eV wide. Within that stretch it comes nearest at 1.48 eV, where ε is 1.3 + 17i across c and −1.0 + 20i along c."]}, "run_times": {"this_property": ["r²SCAN single point with independent-particle optics (12 atoms, 288 k-points, 120 bands, k·p interpolation between the k-points): 74 s on 4 vCPUs (AMD EPYC)."]}}